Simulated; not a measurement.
{"formula": "RbUO3Br", "space_group": "P2_1/m", "property": "band gap", "method": {"name": "HSE06, without phonons or spin–orbit coupling, but for the values that name the coupling", "program": "dft", "known_error": ""}, "notes": ["The change that spin–orbit coupling makes to the gap is from HSE06 made self-consistent with it."], "structure": {"cell": {"a": 7.366, "b": 4.17, "c": 9.058, "beta": 104.08}, "sites": [["Rb", "2e", 0.1319, 0.25, 0.2419], ["U", "2e", 0.3943, 0.25, 0.8331], ["O", "2e", 0.1645, 0.25, 0.8765], ["O", "2e", 0.548, 0.25, 0.0823], ["O", "2e", 0.6148, 0.25, 0.7777], ["Br", "2e", 0.7575, 0.25, 0.4224]], "relaxed_in": "r²SCAN", "starting_structure": "a calculated one, made by putting other elements into a structure from the Materials Project or the Crystallography Open Database and relaxing it with the learned potential PET-OMat"}, "values": {"band_gap_eV": 3.57, "gap_type": "direct", "valence_top_at": "Γ", "conduction_bottom_at": "Γ", "least_direct_gap_eV": 3.57, "band_gap_with_spin_orbit_eV": 3.05, "least_direct_gap_with_spin_orbit_eV": 3.05}, "ground_state": {"method": "r²SCAN", "program": "dft", "energy_above_hull_meV_per_atom": 0, "band_gap_eV": 2.11, "band_gap_with_spin_orbit_eV": 1.63, "magnetic_order": "none"}, "notes_on_the_results": {"notes": ["A uranyl group also absorbs light from about 2.5 eV (Skrodzki et al., 2018, Sci. Rep. 8, 11629), by an excitation within the group, which a band gap leaves out."]}, "run_times": {"this_property": ["HSE06 single point with band energies, 2 runs (12 atoms): 50 s (18 k-points, bands at 1 k-point) and 2.4 min (48 k-points, bands at 4 k-points) on 16 vCPUs (Intel Xeon).", "HSE06+SOC single point with band energies (12 atoms, 18 k-points, bands at 1 k-point): 3.4 min on 16 vCPUs (Intel Xeon).", "Together these used 1.8 vCPU-hours."]}}